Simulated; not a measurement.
{"formula": "CrOF", "space_group": "Pmmn", "property": "refractive index and optical absorption", "method": {"name": "r²SCAN+U+rVV10 by independent particles, moved to HSE06's gap, without excitons, local fields, phonons or spin–orbit coupling", "program": "dft", "known_error": "We have no test on magnets, and in our tests on 54 other crystals with direct gaps over 1.2 eV, it missed the refractive index measured below the gap by 3% on average."}, "notes": ["In a magnet one shift for all transitions is crude, and those within an ion's own shell, which colour many such crystals, are missing. Local fields would lower the index and the absorption most for light polarised perpendicular to its layers. In our tests on four layered semiconductors, that index less the one within the layers was 0.2 to 0.6 too high, so a large birefringence may be half the real one, and a small one many times too small or of the wrong sign.", "The onsets share the error of HSE06's gap. In our tests on 44 magnetic insulators of 3d metals, HSE06 missed the measured gap, mostly an edge of absorption, by 0.7 eV on average, and was usually too wide.", "The remaining notes are on the crystal's structure and ground state.", "In our tests on oxides, the gap in r²SCAN with a U missed measured ones by 0.5 eV on average, and was about as often too wide as too narrow.", "r²SCAN+U+rVV10 can choose the wrong magnetic order, or give one to a crystal that really has none."], "structure": {"origin_choice": 2, "cell": {"a": 2.993, "b": 3.878, "c": 5.535}, "sites": [["Cr", "2a", 0.25, 0.25, 0.1555], ["O", "2b", 0.25, 0.75, 0.0819], ["F", "2b", 0.25, 0.75, 0.6213]], "relaxed_in": "r²SCAN+U+rVV10 (U = 1 eV on Cr)", "starting_structure": "a calculated one from the Materials Project"}, "values": {"refractive_index_at_long_wavelengths": 1.93, "electronic_permittivity": 3.71, "refractive_index_at_589_nm": 1.97, "refractive_index_at_589_nm_by_polarisation": {"along a": 1.97, "along b": 2.1, "along c": 1.83}, "birefringence_at_long_wavelengths": 0.229, "birefringence_at_589_nm": 0.272, "abbe_number": 28, "onset_of_direct_absorption_at_1_per_μm_eV": 4.08, "onset_above_band_gap_eV": 0.0, "onset_of_direct_absorption_at_10_per_μm_eV": 4.81, "direct_absorption_at_589_nm_per_μm": 0, "efficiency_of_an_ideal_solar_cell_0.5_μm_thick_by_direct_absorption_percent": 0.0}, "ground_state": {"method": "r²SCAN+U+rVV10", "program": "dft", "energy_above_hull_meV_per_atom": 43, "magnetic_order": "antiferromagnetic"}, "notes_on_the_results": {"notes": ["Every transition is moved up by 1.63 eV, which makes the least direct gap 4.08 eV, as in HSE06. That is also its band gap.", "The transition across r²SCAN+U+rVV10's least direct gap is weak: its Kane energy 2|p|²/m is 0.90 eV, as a mean over polarisations (0.00 along a, 2.7 along b and 0.00 along c). The first transition at that point whose mean Kane energy is 1 eV or more lies 1.12 eV higher.", "Some polarisation reaches 1 per μm at 4.08 eV, and at 5.30 eV all of them do, a spread of 1.22 eV. By axis, it is first reached at 5.00 eV along a, 4.08 eV along b and 5.30 eV along c.", "Up to 11 eV, the mean ε₂, smoothed by 0.1 eV, has 5 peaks, of which the lowest in energy and the most prominent are 2.2 at 5.4 eV, 5.5 at 7.9 eV, 5.2 at 8.4 eV and 4.2 at 10.6 eV.", "The remaining notes are on the crystal's structure and ground state.", "An estimate puts this formula's other structure higher. It rests on a stored DFT result in the DFT code's r²SCAN+U, shifted by a fit to the scale of the DFT code's r²SCAN+U+rVV10. Only the shift depends on a structure that a learned potential relaxed."]}, "run_times": {"this_property": ["HSE06 single point with band energies (12 atoms, 72 k-points, bands at 6 k-points, spin-polarised): 26 s on 16 vCPUs (AMD EPYC).", "r²SCAN+U+rVV10 single point with independent-particle optics (12 atoms, 280 k-points, 70-point k-mesh for the optics, 105 bands, k·p interpolation between the k-points, spin-polarised): 92 s on 16 vCPUs (AMD EPYC).", "r²SCAN+U+rVV10 single point with independent-particle optics (12 atoms, 280 k-points, 1 k-point for the optics, 37 empty bands, spin-polarised): 21 s on 16 vCPUs (AMD EPYC).", "Together these used 37 vCPU-minutes."]}}